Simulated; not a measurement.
{"material": "amorphous SiO₂/largely crystalline HfO₂ with an oxide layer of 75% La and 25% Sm", "family": "dipole layers between amorphous silica and largely crystalline hafnia", "design": {"dopant": "La", "codopant": "Sm", "share": 25}, "added_cations_1e14_per_cm2": {"La": 5.44, "Sm": 1.81}, "method": "Learned potentials made this structure. NEP89 quenched the two films, and PET-MAD relaxed them, and then, with every mass set to 25 u, melted the middle of the stack at 5000 K, held it at 3200 K for 4.5 ps, cooled it to 1400 K in 9 ps and then to 100 K, and relaxed it. r²SCAN in our DFT code at 500 eV (PAW, Γ point, dipole correction) then relaxed it for up to 12 steps, towards 0.12 eV/Å. Atoms tagged 0 stayed where the potentials put them, and those tagged 2 moved as one body. The undoped stacks' and crystalline oxides' values were calculated beforehand in our DFT code, with the same PAW files. A threshold shift is the vacuum step of a blank, which is the same stack with a layer of HfO₂, less this stack's. The learned potential is poor for open 4f shells, so it melted Y in place of Sm, and only the DFT relaxation tells the two apart. There Sm is trivalent, with its 4f electrons held in the core, so their levels are left out of the gap.", "check_against_measurements": "This method missed its check: for six elements, differences between mean shifts were 0.32 V off, where 0.25 was allowed and predicting no change gives 0.44. That supports a large change's direction, and not its size. The other quantities are unchecked. No measured shift was compared for Sm.", "limits": "There is no silicon channel, gate metal or fixed charge, and the layer was put at the interface by hand. The potentials have no explicit long-range electrostatics. PET-MAD's energies favour large dipoles more than r²SCAN's do, so it probably exaggerates differences between layers. The slab's free faces can set its gap. The melt's height is fixed by an assumed volume for each oxide, which the added thickness mostly repeats.", "note": "This is one small glass. Its step scatters from glass to glass by 0.6 to 1.2 V, depending on the layer, so only the mean of many is a prediction. A state's shares are as our DFT code divides it among the atoms, and another division would give other shares.", "caution": "Some of these results are doubtful; see the notes after them.", "zero_of_the_shifts": "The blank only adds HfO₂ to HfO₂, which should shift nothing, yet its vacuum step lies 0.26 ± 0.05 V from that of the stack with no layer, for an unknown cause. So the zero of these shifts is unsure by about that much, and those from the blank were mostly more negative than the measured ones.", "threshold_shift_of_all_cells_V": {"mean": -0.629, "standard_error": 0.072, "cells": 127, "mean_from_the_stack_with_no_layer": -0.373}, "r2SCAN": {"vacuum_step_hafnia_less_silica_eV": -0.693, "slab_gap_eV": 4.122, "highest_filled_state_shares": {"O": 0.95, "Si": 0.0, "Hf": 0.05, "La": 0.0, "Sm": 0.0}, "lowest_empty_state_shares": {"O": 0.38, "Si": 0.02, "Hf": 0.11, "La": 0.45, "Sm": 0.04}, "threshold_shift_V": -0.409, "largest_force_left_eV_per_angstrom": 0.278, "dopants": {"La": {"effective_coordination_number": 5.19, "oxygen_bond_angstrom": 2.436, "share_of_its_oxygens_on_Si": 0.61, "share_of_its_oxygens_on_Hf": 0.43}, "Sm": {"effective_coordination_number": 5.49, "oxygen_bond_angstrom": 2.341, "share_of_its_oxygens_on_Si": 0.6, "share_of_its_oxygens_on_Hf": 0.3}}, "Si_O_Si_bridges": 40, "oxygens_on_one_Si": 16, "O_O_bonds": 0}, "structure_from_the_learned_potentials": {"cell_angstrom": [10.5, 10.5, 29.0], "elements": "O Si O Si O O Si Si O Si O Si O O O O Si O O O O Si Si O O O Si O O O O O Si O O O O Si O O O O Si O O Si Si Si O O O Si O O Si O O O O O O Si Si O O O O O Si Si Si Si O O O O O Hf O Hf O Hf O O O O Hf O O O Hf O O O Hf Hf O O O O O Hf O O O Hf O O O O O Hf Hf Hf Hf Hf Hf O O Hf O O O O Hf Hf O Hf O O Hf O Hf O O O O Hf Hf Hf O O O O O O O La O La Sm La O O O La O La O Sm O O La O", "tags": "11000111100000111010100001100110101010001001010000001100100111111111110012121112111122121221121111122122122212211212212221221212222211112212121111111111111111111111", "positions_angstrom": [[1.642, 8.567, 10.392], [7.474, 3.696, 10.454], [5.775, 4.204, 5.272], [0.482, 7.724, 5.916], [7.397, 4.171, 7.282], [2.867, 3.45, 9.608], [5.66, 10.068, 10.641], [6.338, 6.02, 14.593], [2.539, 4.577, 13.614], [7.151, 4.893, 5.835], [1.87, 5.605, 8.151], [2.647, 4.184, 8.161], [4.549, 8.046, 6.173], [10.038, 4.964, 7.147], [6.903, 2.637, 9.353], [5.479, 6.607, 10.828], [6.473, 6.488, 9.498], [0.224, 9.252, 5.371], [7.581, 7.668, 9.443], [6.677, 8.81, 7.286], [6.431, 8.949, 11.568], [1.114, 0.074, 5.824], [10.056, 5.0, 5.516], [2.691, 8.866, 8.077], [0.391, 0.531, 7.192], [1.737, 6.431, 11.96], [1.64, 6.004, 13.571], [0.072, 7.45, 7.491], [1.223, 1.496, 5.042], [0.093, 6.327, 9.773], [0.951, 2.362, 11.071], [8.544, 4.627, 5.011], [2.732, 9.474, 9.594], [0.797, 4.043, 5.035], [5.57, 0.884, 11.494], [3.434, 2.932, 5.327], [6.732, 10.225, 9.418], [5.918, 7.465, 6.804], [4.088, 4.281, 7.426], [10.306, 6.548, 5.033], [6.758, 6.874, 13.173], [8.363, 1.619, 7.377], [0.286, 5.98, 8.172], [7.294, 5.155, 9.786], [2.669, 10.062, 5.877], [1.211, 1.905, 16.591], [9.507, 0.617, 7.999], [7.537, 9.067, 8.632], [5.611, 6.534, 8.097], [2.092, 7.518, 5.864], [8.942, 9.605, 8.104], [4.738, 3.371, 6.229], [9.057, 3.39, 10.628], [9.81, 1.12, 9.504], [7.131, 2.637, 7.767], [1.788, 3.089, 7.289], [10.027, 7.865, 11.948], [5.706, 2.26, 7.0], [6.842, 6.506, 5.867], [7.068, 5.342, 18.344], [4.271, 9.366, 10.121], [9.869, 1.991, 10.858], [5.723, 7.638, 12.146], [5.357, 4.805, 14.018], [4.359, 7.932, 12.874], [0.137, 5.928, 14.093], [7.784, 5.839, 15.248], [2.453, 0.624, 9.74], [2.448, 2.085, 10.469], [0.691, 7.323, 11.001], [1.808, 2.898, 5.651], [3.081, 8.616, 6.511], [2.009, 0.543, 16.985], [1.974, 9.029, 23.985], [5.557, 0.175, 20.325], [5.474, 9.027, 23.98], [8.927, 0.226, 20.354], [0.207, 6.841, 19.827], [0.149, 1.778, 15.401], [3.725, 2.63, 23.547], [1.808, 2.767, 20.189], [3.643, 6.95, 19.83], [3.315, 2.306, 11.81], [3.542, 5.55, 18.187], [3.727, 4.099, 22.156], [7.226, 4.098, 22.165], [3.745, 1.614, 19.889], [1.983, 6.586, 23.929], [4.068, 0.402, 18.371], [0.224, 4.102, 22.168], [7.224, 2.625, 23.551], [6.747, 1.468, 15.311], [5.339, 5.468, 20.296], [8.974, 6.585, 23.936], [1.955, 4.207, 18.788], [9.052, 9.304, 18.444], [0.384, 5.452, 18.254], [7.545, 9.634, 14.079], [8.995, 5.497, 20.251], [1.978, 3.778, 23.977], [7.228, 1.373, 21.965], [5.279, 4.34, 18.519], [3.733, 6.627, 21.97], [0.217, 1.376, 21.97], [0.348, 8.24, 18.235], [5.477, 5.216, 22.453], [0.222, 9.348, 22.171], [7.227, 6.626, 21.974], [5.722, 2.699, 19.635], [3.723, 9.347, 22.164], [8.972, 3.777, 23.985], [7.278, 1.412, 19.849], [0.08, 1.643, 19.837], [3.726, 7.878, 23.557], [1.902, 9.559, 18.567], [0.224, 7.881, 23.564], [8.974, 5.218, 22.46], [1.949, 8.026, 20.125], [5.476, 1.334, 23.917], [7.225, 7.878, 23.561], [3.723, 1.372, 21.965], [5.226, 3.879, 16.595], [7.227, 9.345, 22.166], [5.476, 6.583, 23.93], [7.268, 10.167, 15.93], [0.223, 2.63, 23.555], [1.993, 5.485, 20.341], [5.475, 10.461, 22.448], [0.226, 6.628, 21.979], [8.972, 9.029, 23.989], [1.973, 10.465, 22.453], [5.472, 3.775, 23.977], [7.25, 6.773, 19.832], [3.615, 8.375, 18.212], [0.613, 2.776, 17.886], [7.249, 0.284, 18.149], [1.973, 1.338, 23.921], [8.973, 10.465, 22.454], [5.455, 9.348, 18.582], [1.978, 5.218, 22.454], [2.07, 0.25, 20.222], [8.971, 1.334, 23.928], [0.061, 0.223, 18.496], [9.006, 7.97, 20.006], [3.298, 0.408, 14.448], [2.482, 6.933, 14.669], [9.413, 1.307, 12.221], [8.986, 4.352, 17.657], [5.221, 6.85, 15.461], [1.712, 1.944, 13.669], [3.92, 8.657, 14.812], [7.209, 1.254, 13.007], [8.848, 2.669, 19.364], [5.392, 9.609, 16.386], [7.183, 8.219, 18.331], [4.408, 1.538, 16.275], [6.625, 3.545, 11.802], [9.075, 7.627, 14.054], [8.943, 9.182, 16.435], [3.715, 5.136, 15.589], [2.397, 2.934, 15.925], [3.57, 3.006, 18.43], [4.413, 4.379, 11.975], [5.402, 7.946, 20.057]]}, "structure_after_r2SCAN": {"cell_angstrom": [10.5, 10.5, 29.0], "elements": "O Si O Si O O Si Si O Si O Si O O O O Si O O O O Si Si O O O Si O O O O O Si O O O O Si O O O O Si O O Si Si Si O O O Si O O Si O O O O O O Si Si O O O O O Si Si Si Si O O O O O Hf O Hf O Hf O O O O Hf O O O Hf O O O Hf Hf O O O O O Hf O O O Hf O O O O O Hf Hf Hf Hf Hf Hf O O Hf O O O O Hf Hf O Hf O O Hf O Hf O O O O Hf Hf Hf O O O O O O O La O La Sm La O O O La O La O Sm O O La O", "tags": "11000111100000111010100001100110101010001001010000001100100111111111110012121112111122121221121111122122122212211212212221221212222211112212121111111111111111111111", "positions_angstrom": [[1.66, 8.488, 10.394], [7.377, 3.683, 10.464], [5.775, 4.204, 5.272], [0.482, 7.724, 5.916], [7.397, 4.171, 7.282], [2.923, 3.402, 9.572], [5.688, 9.97, 10.786], [5.977, 5.668, 14.6], [2.119, 4.248, 13.452], [7.151, 4.893, 5.835], [1.87, 5.605, 8.151], [2.647, 4.184, 8.161], [4.549, 8.046, 6.173], [10.038, 4.964, 7.147], [6.86, 2.622, 9.341], [5.442, 6.413, 10.764], [6.496, 6.442, 9.478], [0.224, 9.252, 5.371], [7.584, 7.64, 9.414], [6.677, 8.81, 7.286], [6.274, 8.685, 11.615], [1.114, 0.074, 5.824], [10.056, 5.0, 5.516], [2.691, 8.866, 8.077], [0.391, 0.531, 7.192], [1.578, 6.219, 11.834], [1.234, 5.664, 13.361], [0.072, 7.45, 7.491], [1.223, 1.496, 5.042], [0.004, 6.317, 9.74], [0.909, 2.499, 10.851], [8.544, 4.627, 5.011], [2.717, 9.446, 9.602], [0.797, 4.043, 5.035], [5.77, 0.733, 11.722], [3.434, 2.932, 5.327], [6.737, 10.138, 9.532], [5.918, 7.465, 6.804], [4.088, 4.281, 7.426], [10.306, 6.548, 5.033], [6.499, 6.633, 13.265], [8.363, 1.619, 7.377], [0.286, 5.98, 8.172], [7.36, 5.13, 9.749], [2.669, 10.062, 5.877], [0.591, 1.352, 16.313], [9.507, 0.617, 7.999], [7.537, 9.067, 8.632], [5.611, 6.534, 8.097], [2.092, 7.518, 5.864], [8.942, 9.605, 8.104], [4.738, 3.371, 6.229], [8.93, 3.32, 10.753], [9.751, 1.106, 9.502], [7.131, 2.637, 7.767], [1.788, 3.089, 7.289], [10.035, 7.891, 11.951], [5.706, 2.26, 7.0], [6.842, 6.506, 5.867], [6.456, 4.734, 18.155], [4.23, 9.46, 10.199], [9.861, 1.999, 10.817], [5.537, 7.376, 12.13], [5.012, 4.498, 13.941], [4.085, 7.512, 12.731], [-0.329, 5.547, 13.676], [7.37, 5.243, 15.282], [2.317, 0.573, 9.64], [2.393, 2.022, 10.367], [0.637, 7.283, 10.964], [1.808, 2.898, 5.651], [3.081, 8.616, 6.511], [1.375, -0.026, 16.701], [1.327, 8.453, 23.738], [4.917, -0.422, 20.071], [4.827, 8.451, 23.734], [8.293, -0.366, 20.114], [-0.446, 6.21, 19.581], [-0.432, 1.301, 15.076], [3.078, 2.053, 23.3], [1.137, 2.184, 19.922], [3.007, 6.388, 19.58], [3.227, 2.096, 11.729], [2.928, 4.978, 17.963], [3.08, 3.523, 21.91], [6.58, 3.522, 21.919], [3.099, 1.008, 19.645], [1.336, 6.01, 23.683], [3.48, -0.148, 18.096], [-0.423, 3.526, 21.922], [6.577, 2.049, 23.305], [6.588, 1.254, 15.389], [4.702, 4.912, 20.074], [8.327, 6.009, 23.69], [1.287, 3.606, 18.518], [8.415, 8.707, 18.268], [-0.31, 4.823, 17.998], [7.468, 9.614, 13.892], [8.353, 4.943, 20.068], [1.331, 3.202, 23.73], [6.582, 0.797, 21.719], [4.666, 3.751, 18.373], [3.086, 6.051, 21.724], [-0.43, 0.8, 21.724], [-0.306, 7.622, 17.998], [4.83, 4.64, 22.207], [-0.425, 8.771, 21.925], [6.58, 6.049, 21.728], [5.083, 2.101, 19.443], [3.076, 8.771, 21.918], [8.326, 3.2, 23.738], [6.661, 0.848, 19.628], [-0.583, 1.066, 19.566], [3.079, 7.302, 23.311], [1.243, 8.954, 18.306], [-0.423, 7.305, 23.318], [8.328, 4.641, 22.214], [1.319, 7.448, 19.846], [4.829, 0.757, 23.67], [6.578, 7.301, 23.314], [3.076, 0.796, 21.719], [4.694, 3.334, 16.433], [6.58, 8.769, 21.92], [4.829, 6.007, 23.684], [6.838, 9.833, 15.744], [-0.424, 2.053, 23.308], [1.341, 4.898, 20.072], [4.828, 9.885, 22.201], [-0.42, 6.052, 21.733], [8.326, 8.452, 23.742], [1.326, 9.888, 22.207], [4.825, 3.199, 23.731], [6.631, 6.187, 19.606], [3.007, 7.826, 17.904], [-0.044, 2.155, 17.621], [6.678, -0.31, 17.948], [1.326, 0.761, 23.675], [8.326, 9.889, 22.208], [4.855, 8.785, 18.326], [1.331, 4.642, 22.208], [1.459, -0.35, 19.952], [8.324, 0.758, 23.681], [-0.561, -0.388, 18.257], [8.38, 7.385, 19.799], [2.834, 0.092, 14.222], [1.934, 6.583, 14.552], [9.63, 1.258, 12.212], [8.266, 3.803, 17.174], [4.829, 6.482, 15.431], [1.319, 1.661, 13.434], [3.369, 8.353, 14.624], [7.385, 1.35, 13.196], [8.193, 2.069, 19.089], [4.932, 9.268, 16.076], [6.569, 7.62, 18.104], [3.839, 1.096, 16.121], [6.464, 3.567, 11.759], [8.825, 7.452, 13.912], [8.359, 8.614, 16.228], [3.231, 4.79, 15.513], [1.778, 2.447, 15.761], [2.958, 2.444, 18.231], [4.185, 4.231, 11.875], [4.756, 7.384, 19.792]]}, "notes_on_the_results": {"known_limit": "Where our DFT code holds a lanthanide's 4f shell in the core, it uses pslibrary's PAW files with an added f projector. That projector was set by agreement with VASP, so a repeat in VASP isn't wholly independent. "}, "run_times": ["melt and quench of 2 cells with the learned potential PET-MAD, 64 runs (164 atoms): 2,258 to 6,462 s each on 4 vCPUs (AMD EPYC, Intel Xeon).", "r²SCAN relaxation in our DFT code, 128 runs (164 atoms): 135 to 974 s each on 16 vCPUs (AMD EPYC, Intel Xeon).", "HSE06 single point in our DFT code, 4 runs (164 atoms): 419 to 680 s each on 16 vCPUs (AMD EPYC, Intel Xeon)."]}